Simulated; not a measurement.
{"formula": "Cs2PaNp2S6", "space_group": "C2/m", "property": "altermagnetism and spin splitting", "method": {"name": "r²SCAN+rVV10", "program": "dft", "known_error": "Its classing of a given order agreed with a second analysis for all 137 antiferromagnets in our tests, so it is as sure as the calculated order and structure."}, "notes": ["These values belong to the calculated collinear order, which may well not be the real one, and another order would have others.", "The values leave out spin–orbit coupling.", "The remaining notes are on the crystal's structure and ground state.", "Few compounds of Pa have been made, so a missing competing phase is likelier than usual.", "A partly filled 5f shell has several states in r²SCAN, and a calculation can end in one that is up to 0.1 eV per atom above the lowest, with another gap and another ranking of the magnetic orders.", "The moments on protactinium and neptunium are the spins alone, without the orbital moment, which opposes the spin and is usually as large or larger. The real moments on protactinium and neptunium, and their order, may be quite different, or they may vanish.", "r²SCAN puts the filled 5f levels of protactinium and neptunium too high and the empty ones too low, so the real gap may be much wider than r²SCAN's.", "With spin–orbit coupling a gap in r²SCAN+rVV10 is usually too narrow, so it needn't be nearer the real one than the gap without.", "r²SCAN+rVV10 can choose the wrong magnetic order, or give one to a crystal that really has none."], "caution": "The crystal's structure or ground state is in some doubt; see the notes after the results.", "structure": {"cell": {"a": 7.146, "b": 12.324, "c": 8.495, "beta": 106.4}, "sites": [["Cs", "4g", 0, 0.1686, 0], ["Pa", "2c", 0, 0, 0.5], ["Np", "4h", 0, 0.3341, 0.5], ["S", "4i", 0.2633, 0, 0.3193], ["S", "8j", 0.2228, 0.1636, 0.68]], "relaxed_in": "r²SCAN+rVV10", "starting_structure": "a calculated one from the Alexandria database"}, "values": {"is_altermagnet": false, "largest_spin_moment_within_a_sphere_μB": 3.61}, "ground_state": {"method": "r²SCAN+rVV10", "program": "dft", "energy_above_hull_meV_per_atom": 12, "magnetic_order": "antiferromagnetic"}, "notes_on_the_results": {"notes": ["In the calculated order, spins are parallel out to 4.09 Å, and opposed in 1/3 of the Np–Pa pairs at 4.12 Å and in half of the Np–Np pairs at 4.13 Å. The real crystal's pattern can be another.", "It isn't an altermagnet, since a translation takes one spin's atoms to the other's, which makes the two spins' bands the same at every k-point. None of the orders that were searched is one.", "The remaining notes are on the crystal's structure and ground state.", "The ground state's band edges weren't searched for again with spin–orbit coupling, so its gap with that may be too wide."]}}